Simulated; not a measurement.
{"formula": "SrMg2(AsO4)2", "space_group": "P-1", "property": "lattice thermal conductivity", "of": {"temperature_K": 600}, "method": {"name": "the phonons' Boltzmann equation with three-phonon, four-phonon and isotope scattering, and wave-like tunnelling between branches, on forces from r²SCAN", "program": "The DFT code, phono3py 4.13 and FourPhonon 1.3, with our own scripts for the force constants", "known_error": "In our test of r²SCAN near 300 K on 7 crystals with such strongly damped phonons, it was typically a factor of 1.4 from the measured value, and mostly too low."}, "notes": ["The crystal is taken as perfectly ordered, and any mixing of its elements on one kind of site, as in a solid solution, would usually lower the conductivity, and greatly if their masses differ widely.", "The conductivity is a mean over directions, for the perfect lattice as it is at 0 K, whether or not that survives to this temperature.", "The force constants were fitted to the forces in 142 randomly displaced supercells, with Born charges found by perturbation theory with r²SCAN.", "The strongest bonds set the cubic forces' share, which says little of a loosely held atom.", "The carriers' medians are weighted by the heat that each mode carries, and that of the free path needn't be the product of the other two. These medians follow whichever modes still carry the heat, so more scattering can raise them.", "Branches are counted from the lowest at each wavevector.", "The phonons' mesh has 245 wavevectors, and a listed mode's share of the heat is that of all its equivalent wavevectors together. The modes nearest Γ also stand for the longer waves that the mesh misses, so their shares, and those of the lowest frequencies, depend on the mesh.", "Tunnelling between branches is in the conductivity, and is left out of the shares of the heat and of the medians.", "An element's sites are numbered in the order in which the structure lists them.", "Wavevectors q are in the reciprocal axes of the conventional cell.", "The remaining notes are on the crystal's structure and ground state.", "The gap in r²SCAN is typically 20 to 30% too narrow, by our tests."], "caution": "Some of these results are doubtful; see the notes after them.", "values": {"conductivity_W_per_m_K": 1.7, "conductivity_by_axis_W_per_m_K": {"a": 2.0, "b": 1.4, "c": 1.5}, "principal_conductivities_W_per_m_K": [1.4, 1.6, 2.0], "isotopically_pure_conductivity_W_per_m_K": 1.7, "conductivity_in_100_nm_grains_W_per_m_K": 1.5, "conductivity_by_axis_within_one_100_nm_grain_W_per_m_K": {"a": 1.8, "b": 1.3, "c": 1.4}, "frequency_below_which_heat_is_carried_in_100_nm_grains_cm-1": {"50%": 60, "90%": 228}, "percent_of_heat_by_the_lowest_three_branches_in_100_nm_grains": 69, "lattice_thermal_diffusivity_mm2_per_s": 0.57, "isochoric_heat_capacity_MJ_per_m3_K": 2.92, "heat_carriers": {"median_free_path_nm": 12, "median_speed_km_per_s": 3.0, "median_lifetime_ps": 3.3, "percent_of_heat_capacity_that_carries_half_the_heat": 0.43}, "frequency_below_which_heat_is_carried_cm-1": {"50%": 58, "90%": 177}, "percent_of_heat_by_frequency_cm-1": {"0 to 50": 41, "50 to 100": 38, "100 to 150": 8, "150 to 200": 3, "200 to 250": 1, "250 to 300": 1, "300 to 350": 1, "350 to 400": 1, "over 400": 5}, "percent_of_heat_by_branch": {"1": 21, "2": 30, "3": 23, "4": 3, "5": 3, "6": 2, "7 to 78": 19}, "modes_that_carry_the_most_heat": [{"branch": 1, "at": "q = (1/7, 0, 0)", "equivalent_wavevectors": 2, "frequency_cm-1": 27, "speed_km_per_s": 3.1, "lifetime_ps": 25, "percent_of_heat": 4.6}, {"branch": 2, "at": "q = (0, 1/7, −1/5)", "equivalent_wavevectors": 2, "frequency_cm-1": 26, "speed_km_per_s": 3.0, "lifetime_ps": 25, "percent_of_heat": 3.8}, {"branch": 3, "at": "q = (0, 0, 1/5)", "equivalent_wavevectors": 2, "frequency_cm-1": 44, "speed_km_per_s": 5.4, "lifetime_ps": 7.6, "percent_of_heat": 3.6}, {"branch": 3, "at": "q = (1/7, 0, 0)", "equivalent_wavevectors": 2, "frequency_cm-1": 58, "speed_km_per_s": 5.9, "lifetime_ps": 4.6, "percent_of_heat": 3.2}, {"branch": 3, "at": "q = (0, 1/7, 0)", "equivalent_wavevectors": 2, "frequency_cm-1": 38, "speed_km_per_s": 5.4, "lifetime_ps": 5.4, "percent_of_heat": 2.5}, {"branch": 2, "at": "q = (0, 1/7, 0)", "equivalent_wavevectors": 2, "frequency_cm-1": 26, "speed_km_per_s": 3.5, "lifetime_ps": 13, "percent_of_heat": 2.5}, {"branch": 3, "at": "q = (1/7, 0, −1/5)", "equivalent_wavevectors": 2, "frequency_cm-1": 60, "speed_km_per_s": 5.4, "lifetime_ps": 4.0, "percent_of_heat": 2.1}, {"branch": 3, "at": "q = (1/7, −1/7, 0)", "equivalent_wavevectors": 2, "frequency_cm-1": 58, "speed_km_per_s": 5.3, "lifetime_ps": 4.1, "percent_of_heat": 2.1}], "heat_capacity_weighted_anharmonic_linewidth_percent_of_frequency": 5.8, "cubic_forces_at_classical_thermal_displacements_percent_of_harmonic": 22, "four_phonon_percent_of_heat_carrying_phonons_scattering": 12, "tunnelling_percent_of_conductivity": 37}, "structure": {"cell": {"a": 5.64, "b": 7.094, "c": 9.41, "alpha": 111.51, "beta": 100.95, "gamma": 98.58}, "sites": [["Sr", "2i", 0.2487, 0.2, 0.447], ["Mg", "2i", 0.1358, 0.8567, 0.0582], ["Mg", "2i", 0.4812, 0.3876, 0.1606], ["As", "2i", 0.103, 0.5779, 0.2579], ["As", "2i", 0.3455, 0.0238, 0.8019], ["O", "2i", 0.105, 0.9461, 0.8685], ["O", "2i", 0.1218, 0.399, 0.0833], ["O", "2i", 0.1562, 0.8178, 0.2614], ["O", "2i", 0.1706, 0.475, 0.7004], ["O", "2i", 0.2385, 0.9913, 0.6152], ["O", "2i", 0.3472, 0.5448, 0.3758], ["O", "2i", 0.4383, 0.1215, 0.1931], ["O", "2i", 0.4782, 0.7379, 0.0623]], "relaxed_in": "r²SCAN", "starting_structure": "a guess, made by putting other elements into another crystal's structure, and relaxing or resizing it with learned potentials"}, "ground_state": {"method": "r²SCAN", "program": "dft", "energy_above_hull_meV_per_atom": 0, "magnetic_order": "none"}, "notes_on_the_results": {"notes": ["The direction of the lowest principal value lies 9° from b.", "The conductivity would be 9% higher without four-phonon scattering, and unchanged in the relaxation-time approximation.", "Our own correction for the longest sound waves, which phono3py's mesh samples poorly, gives 12% of the conductivity.", "The grains' walls are taken to scatter every phonon. The conductivity in grains includes 0.62 W/(m K) of tunnelling, which was calculated again with the walls' scattering added to the modes' widths. The values by axis within one grain include tunnelling.", "Tunnelling isn't calculated again for the mean values without four-phonon scattering and with one isotope of each element, but is held at 0.62 W/(m K).", "By the fitted force constants, the lowest optical mode at Γ is 74 cm⁻¹, with 55% of its kinetic energy on Sr, 23% on O and 16% on As (11% on As1); and the lowest mode of the waves that double the cell, at q = (1/2, 1/2, 1/2), is 53 cm⁻¹, with 34% of its kinetic energy on O (12% on O8), 30% on As (22% on As2), 22% on Sr and 14% on Mg (13% on Mg2). A mode can be low because its atoms are heavy, so these shares needn't show which atom is held most loosely.", "At 600 K its phonons are strongly damped. Heat then also shifts their frequencies, which is left out, and can change the value by a third or more.", "A separate calculation of its harmonic spectrum, by frozen waves, found no imaginary mode at its own wavevectors."]}, "run_times": {"this_property": ["Drawing of randomly displaced supercells: 5 s on 4 vCPUs (Intel Xeon).", "r²SCAN single point, 146 runs: from 6 s (78 atoms, 4 k-points) to 80 s (130 atoms, 4 k-points) on 16 vCPUs, summing to 60 min.", "r²SCAN DFPT permittivity and Born charges with their ground state (26 atoms, 36 k-points, further k-points of its own for the field's response): 47 s on 16 vCPUs (Intel Xeon).", "phono3py and FourPhonon, phonon Boltzmann transport with three-phonon scattering and randomly sampled four-phonon processes, after a fit of force constants to given forces (26 atoms, 245 three-phonon q-points): 23 min on 16 vCPUs (AMD EPYC).", "Together these used 22 vCPU-hours."]}}